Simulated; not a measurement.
{"formula": "HgIn2SnBr4", "space_group": "C2/m", "property": "refractive index and optical absorption", "method": {"name": "r²SCAN+rVV10 by independent particles, moved to HSE06's gap, without excitons, local fields, phonons or spin–orbit coupling", "program": "dft", "known_error": "In our tests on 54 crystals with direct gaps over 1.2 eV, it missed the refractive index measured below the gap by 3% on average, while Abbe numbers were about a quarter too high, and absorption near the edge was often only half the measured."}, "notes": ["If p, d or f levels of Hg form a band edge, spin–orbit coupling mixes them, which can shrink the spread between polarisations.", "The onsets share the error of HSE06's gap. In our tests on 31 oxides and halides of Zn, Cd, Ga, In, Ge, Sn or Sb, HSE06's gap was nearly always narrower than the measured one, by 0.55 eV on average.", "Coordinates of k are in the reciprocal axes of the conventional cell."], "caution": "Some of these results are doubtful; see the notes after them.", "structure": {"cell": {"a": 12.961, "b": 4.463, "c": 9.356, "beta": 112.76}, "sites": [["Hg", "2a", 0, 0, 0], ["In", "4i", 0.3219, 0, 0.81], ["Sn", "2d", 0, 0.5, 0.5], ["Br", "4i", 0.1268, 0, 0.4329], ["Br", "4i", 0.3409, 0, 0.174]], "relaxed_in": "r²SCAN+rVV10", "starting_structure": "a calculated one from the Alexandria database"}, "values": {"refractive_index_at_long_wavelengths": 2.76, "electronic_permittivity": 7.59, "refractive_index_at_589_nm": 3.27, "refractive_index_at_589_nm_by_polarisation": {"at 29° from c": 2.8, "at 52° from a": 3.29, "along b": 3.66}, "birefringence_at_long_wavelengths": 0.37, "birefringence_at_589_nm": 0.856, "abbe_number": null, "onset_of_direct_absorption_at_1_per_μm_eV": 1.78, "onset_above_band_gap_eV": 0.56, "onset_of_direct_absorption_at_10_per_μm_eV": 2.42, "direct_absorption_at_589_nm_per_μm": 4.7, "efficiency_of_an_ideal_solar_cell_0.5_μm_thick_by_direct_absorption_percent": 17.3}, "ground_state": {"method": "r²SCAN+rVV10", "program": "dft", "energy_above_hull_meV_per_atom": 31, "magnetic_order": "none"}, "notes_on_the_results": {"notes": ["Every transition is moved up by 0.28 eV, which makes the least direct gap 1.68 eV, as in HSE06. The band gap in HSE06 is 1.22 eV, and without phonons nothing is absorbed between the two.", "The transition across r²SCAN+rVV10's least direct gap, at the zone-boundary point k = (1, 0, 0), is allowed: its Kane energy 2|p|²/m is 1.51 eV, as a mean over polarisations.", "Some polarisation reaches 1 per μm at 1.70 eV, and at 1.85 eV all of them do, a spread of 0.15 eV. The first polarisation lies at 24° from c and the last at 34° from a, 77° apart.", "Up to 9 eV, the mean ε₂, smoothed by 0.1 eV, has peaks of 10 at 3.3 eV and 9.5 at 4.7 eV.", "Light of 589 nm lies above the direct gap, so the index there is the real part of a complex one, which we haven't tested and which can change fast with the wavelength. The mean index rises by 0.3501 from 656 to 486 nm, for an Abbe number of 6.5, which doesn't count, since the crystal absorbs at or near those wavelengths.", "Sunlight (AM1.5G) offers 39.0 mA/cm² above the band gap of 1.22 eV, of which a film 500 nm thick on a mirror, with no reflection at its front, absorbs 20.7 by direct transitions. With only the radiative loss of a perfect absorber with that gap, a film's efficiency would be 17.3%. With so indirect a gap a real film also absorbs with a phonon's help, as silicon does, and could be far more efficient.", "Spin–orbit coupling, which is left out, narrows the band gap by 0.06 eV, but hardly changes the least direct one.", "The remaining notes are on the crystal's structure and ground state.", "At its size, the gap in r²SCAN+rVV10 is typically 20 to 40% too narrow, by our tests, and can be under half the real one."]}, "run_times": {"this_property": ["HSE06 single point with band energies (8 atoms, 81 k-points, bands at 5 k-points): 12 s on 16 vCPUs (AMD EPYC).", "r²SCAN+rVV10 single point with independent-particle optics (8 atoms, 81 k-points, 88 bands, k·p interpolation between the k-points): 69 s on 4 vCPUs (Intel Xeon).", "r²SCAN+rVV10 single point with independent-particle optics (8 atoms, 81 k-points, 1 k-point for the optics, 14 empty bands): 40 s on 4 vCPUs (Intel Xeon).", "Together these used 10 vCPU-minutes."]}}